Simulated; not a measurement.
{"formula": "Ba2SrB18", "space_group": "P4/mmm", "property": "relaxed structure and formation energy", "method": {"name": "r²SCAN", "program": "dft", "known_error": "On alloys and other crystals with few anions or none in our tests, it missed measured formation enthalpies by 0.05 eV per atom and volumes by 1.5% on average. Its competing phases and elements may have used any of our builds. Put on one zero, their energies agreed within 0.13 meV per atom in nine of ten, but about one magnetic run in fifty ended in another state."}, "notes": ["A learned potential took the relaxation's first steps, and DFT finished it. No distortion of lower symmetry was looked for, except any that an order of spins or orbitals brings, so the crystal may be unstable against one.", "The hull is built from a list of measured and predicted phases of these elements, in the same method. Most of those were relaxed by a learned potential and then loosely by DFT, which in a few left the potential's cell as it was.", "A label such as B1 counts that element's sites, in the structure's order.", "Our list of phases has no other structure of this formula, so none was compared.", "The relaxed crystal is itself among the listed phases, one from the Materials Project."], "caution": "Some of these results are doubtful; see the notes after them.", "values": {"formation_energy_eV_per_atom": -0.509, "energy_above_hull_meV_per_atom": 2, "cohesive_energy_eV_per_atom": 6.1, "band_gap_eV": 0.0, "states_at_fermi_level_per_eV_per_atom": 0.01, "unenhanced_sommerfeld_coefficient_mJ_per_K2_per_mol_of_atoms": 0.02, "density_g_per_cm3": 4.04, "volume_Å3_per_atom": 10.9, "magnetic_order": "none", "dimensions_of_bonding": 3, "is_polar": false, "nearest_neighbours_Å": {"B–B": 1.7, "Sr–B": 3.1, "Ba–B": 3.13}, "neighbours": {"Ba": "24 B at 3.13 Å", "Sr": "24 B (16 at 3.10 and 8 at 3.12 Å)", "B1": "5 B (1 at 1.70 and 4 at 1.76 Å) and 4 Sr at 3.12 Å", "B2, B3 and B4": "5 B at 1.74 to 1.78 Å and 4 Ba at 3.13 Å", "B5": "5 B at 1.74 to 1.78 Å, 2 Sr at 3.10 Å and 2 Ba at 3.13 Å"}, "lowest_mixture_of_other_formulas": [{"formula": "BaB6", "space_group": "Pm-3m", "share_of_atoms": 0.667, "formation_energy_eV_per_atom": -0.503, "structure_is_from": "the Materials Project"}, {"formula": "SrB6", "space_group": "Pm-3m", "share_of_atoms": 0.333, "formation_energy_eV_per_atom": -0.527, "structure_is_from": "the Materials Project"}], "energy_above_that_mixture_meV_per_atom": 2}, "structure": {"cell": {"a": 4.242, "c": 12.727}, "sites": [["Ba", "2g", 0, 0, 0.3321], ["Sr", "1a", 0, 0, 0], ["B", "2h", 0.5, 0.5, 0.0668], ["B", "2h", 0.5, 0.5, 0.2631], ["B", "2h", 0.5, 0.5, 0.4013], ["B", "4o", 0.2052, 0.5, 0.5], ["B", "8t", 0.2047, 0.5, 0.1642]], "relaxed_in": "r²SCAN", "before_relaxation": {"source": "a calculated one from the Materials Project", "space_group": "P4/mmm", "cell": {"a": 4.253, "c": 12.76}, "sites": [["Ba", "2g", 0, 0, 0.3329], ["Sr", "1a", 0, 0, 0], ["B", "2h", 0.5, 0.5, 0.0672], ["B", "2h", 0.5, 0.5, 0.2642], ["B", "2h", 0.5, 0.5, 0.4014], ["B", "4o", 0.2046, 0.5, 0.5], ["B", "8t", 0.2041, 0.5, 0.1653]]}}, "notes_on_the_results": {"notes": ["The states at the Fermi level are averaged over about 0.1 eV. The mesh of k-points doesn't resolve so few, so they and the Sommerfeld coefficient are only rough.", "The formation energy is relative to bcc Ba, fcc Sr (ferromagnetic in r²SCAN, unlike the real metal; the moments lower that metal by about 8 meV per Sr atom) and α-rhombohedral B.", "No moments survive from a start with parallel spins.", "Any gap is under 0.05 eV, as the valence and conduction bands touch or nearly do. They are at most 0.01 eV apart.", "Its bands, in r²SCAN, touch or overlap only slightly, and that functional can close a real gap."]}, "run_times": {"relaxation_and_ground_state": ["The learned potential PET-MAD, first guess at the structure, which DFT may not use (21 atoms): 11 s on 4 vCPUs (AMD EPYC).", "r²SCAN single point, 4 runs (21 atoms): from 13 s (392 k-points) to 18 s (144 k-points, spin-polarised, light settings) on 4 vCPUs, summing to 63 s.", "r²SCAN relaxation, 2 runs (21 atoms): 11 s (100 k-points, 5 steps) and 17 s (243 k-points, 2 steps) on 4 vCPUs (Intel Xeon).", "r²SCAN single point with band energies (21 atoms, 243 k-points, bands at 121 k-points): 29 s on 4 vCPUs (Intel Xeon Platinum 8375C).", "r²SCAN single point with band energies, 2 runs (21 atoms, 243 k-points): 3 s (bands at 27 k-points) and 3 s (bands at 328 k-points) on one H100 GPU.", "r²SCAN single point with band energies (21 atoms, 243 k-points, bands at 11 k-points): 4 s on 16 vCPUs (AMD EPYC).", "Together these used 9.8 vCPU-minutes and 6 s of an H100."]}}